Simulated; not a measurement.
{"formula": "Zn2Mo3O8", "space_group": "P6_3mc", "property": "relaxed structure and ground state", "method": {"name": "vdW-DF3-opt2", "program": "VASP 6.6.1", "in_general": "The crystal is relaxed with density functional theory in VASP, a plane-wave PAW code, using vdW-DF3-opt2, a nonlocal van der Waals functional, with spin. DFT starts from a learned potential's guess (PET-MAD or PET-OMat) where that lies near the starting structure, and from the starting structure too where the guess goes far. A few collinear magnetic orders are tried wherever a moment survives, and the relaxation keeps the starting symmetry unless such an order lowers it. All this is at 0 K, for perfectly ordered crystals, without zero-point energy, spin–orbit coupling or a Hubbard U. VASP gives the energies, forces and stresses, and our own optimiser moves the atoms and the cell, with the stress corrected for the finite cutoff."}, "structure": {"cell": {"a": 5.777, "c": 9.941}, "sites": [["Zn", "2b", "1/3", "2/3", 0], ["Zn", "2b", "1/3", "2/3", 0.4321], ["Mo", "6c", 0.1457, 0.8543, 0.6989], ["O", "2a", 0, 0, 0.0569], ["O", "2b", "1/3", "2/3", 0.8041], ["O", "6c", 0.166, 0.834, 0.3166], ["O", "6c", 0.4884, 0.5116, 0.5844]], "relaxed_in": "vdW-DF3-opt2", "starting_structure": "a measured one from the Crystallography Open Database", "before_relaxation": {"space_group": "P6_3mc", "cell": {"a": 5.784, "c": 9.9}, "sites": [["Zn", "2b", "1/3", "2/3", 0], ["Zn", "2b", "1/3", "2/3", 0.4353], ["Mo", "6c", 0.146, 0.854, 0.6986], ["O", "2a", 0, 0, 0.0567], ["O", "2b", "1/3", "2/3", 0.8034], ["O", "6c", 0.1672, 0.8328, 0.3152], ["O", "6c", 0.4884, 0.5116, 0.5823]]}}, "values": {"volume_Å3_per_atom": 11.05, "density_g_per_cm3": 6.32, "formation_energy_eV_per_atom": -1.984, "band_gap_eV": 1.66, "least_direct_gap_eV": 1.68, "magnetic_order": "none"}, "measured": ["Measured at an unlisted temperature: a = 5.784 Å and c = 9.900 Å (Abe et al., Journal of Solid State Chemistry, 2009; COD 1563740). The relaxed volume is 0.2% larger. In the measured cell, the relaxed fractional coordinates put every atom within 0.04 Å of its measured place."], "notes_on_the_results": {"notes": ["Relaxed Zn₂Mo₃O₈: space group P6_3mc, 26 atoms in the primitive cell, 11.05 Å³ per atom, 6.32 g/cm³", "Neighbours: Zn1 has 4 O (1 at 1.95 and 3 at 1.97 Å) [ZnO₄ tetrahedron, angles 103 to 115°]. Zn2 has 6 O (3 at 2.03 and 3 at 2.17 Å) [ZnO₆ octahedron, angles 77 to 96°]. Mo has 6 O at 1.96 to 2.15 Å and 2 Mo at 2.53 Å [MoO₆ octahedron, angles 79 to 101°]. O1 has 3 Mo at 2.03 Å. O2 has 1 Zn at 1.95 Å and 3 Mo at 2.15 Å. O3 has 2 Mo at 1.96 Å and 1 Zn at 2.03 Å. O4 has 2 Zn at 1.97 and 2.17 Å and 2 Mo at 2.08 Å. The shortest Zn–Mo distance is 3.25 Å and Zn–Zn 3.40 Å.", "Formation energy: −1.984 eV per atom, from hcp Zn (space group P6_3/mmc), bcc Mo (space group Im-3m) and O₂ molecules.", "Magnetism: no moments survive from a start with parallel spins.", "Band gap (vdW-DF3-opt2): 1.66 eV, indirect, from a point near k = (0.29, 0.24, 0) to M. At their nearest, the two edges' k-points lie 0.29 Å⁻¹ apart. The least direct gap is 1.68 eV, at a point near k = (0.43, 0, 0). Here k is in the reciprocal axes of the conventional cell."]}, "run_times": {"this_calculation": ["The learned potential PET-MAD, first guess at the structure, which DFT may not use (26 atoms): 13 s on 4 vCPUs (AMD EPYC).", "VASP, vdW-DF3-opt2 single point, 2 runs (26 atoms): 1.8 min (75 k-points) and 2.0 min (32 k-points, spin-polarised, light settings) on 32 vCPUs.", "The learned potential PET-OMat, finite-difference Hessian to precondition DFT's relaxation (26 atoms): 12 s on 4 vCPUs (AMD EPYC).", "VASP, vdW-DF3-opt2 relaxation (26 atoms, 32 k-points, 4 steps): 3.8 min on 32 vCPUs (AMD EPYC).", "VASP, vdW-DF3-opt2 single point with band energies (26 atoms, 48 k-points, bands at 88 k-points): 6.0 min on 32 vCPUs (Intel Xeon).", "Together these used 7.3 vCPU-hours."]}}